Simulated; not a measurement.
{"formula": "LaMnPt2", "space_group": "R-3m", "property": "Bader charges", "method": {"name": "r²SCAN, with Bader's analysis of the density", "program": "our DFT code", "known_error": "In our tests on over 100 crystals, our DFT code's and VASP's mean charges of an element differed by 0.01 e in the median, and by about 0.3 e at most, in perchlorates, where our DFT code's match a calculation with all the electrons."}, "notes": ["A Bader charge is not an oxidation state: in a salt it's usually smaller, and in an alloy it also counts how the atoms share the space.", "Our own script averages the atoms' charges, and gives any maximum of the density on a bond between two like atoms of a non-metal or metalloid to those atoms.", "Electrons between the atoms, as in an electride, count as an atom's unless the density has a maximum there.", "The values leave out spin–orbit coupling.", "The remaining notes are on the crystal's structure and ground state.", "r²SCAN can give a metal moments that are too large, or that the real one lacks, and can choose the wrong order."], "caution": "The crystal's structure or ground state is in some doubt; see the notes after the results.", "values": {"mean_charges_e": {"La": 1.66, "Mn": 0.85, "Pt": -1.26}, "mean_basin_volumes_Å3": {"La": 21.2, "Mn": 13.0, "Pt": 25.2}}, "structure": {"cell": {"a": 4.404, "c": 15.14}, "sites": [["La", "3a", 0, 0, 0], ["Mn", "3b", 0, 0, 0.5], ["Pt", "6c", 0, 0, 0.2103]], "relaxed_in": "r²SCAN", "starting_structure": "a calculated one from the Alexandria database"}, "ground_state": {"method": "r²SCAN", "program": "our DFT code", "energy_above_hull_meV_per_atom": 39, "magnetic_order": "antiferromagnetic"}, "notes_on_the_results": {"notes": ["The remaining notes are on the crystal's structure and ground state.", "In its magnetic order, a distortion strains the crystal by up to 0.3% and shifts atoms by up to 0.01 Å, which is averaged out in the structure that is given."]}, "run_times": {"this_property": ["Our DFT code, r²SCAN single point with Bader charges (8 atoms, 576 k-points, spin-polarised): 36 s on 16 vCPUs (AMD EPYC)."]}}